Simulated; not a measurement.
{"step": "CCCCC* → CCC* + C2*", "face": "Ir(211)", "about": "Part of a survey of atoms and small clusters of C, B, Si and P, some with N or O, which a precursor or co-reactant might leave in the thermal atomic layer deposition of Ir on itself. The slab was cut from the crystal at rev-vdW-DF2's lattice (a = 3.859 Å), and is 8.5 Å thick, with its lowest 50% of atoms held. It has (111) terraces three atoms wide, between (100) steps. In rev-vdW-DF2's tests of this slab with Cl, CO and an adatom, a finer k-mesh than the energies' moved an energy of adsorption by up to 0.008 eV (0.4%), a wider cell (where the site was the same) by 0.009 eV (0.5%), and more held layers by 0.02 eV (1.2%), where the percentages are of those energies' mean size.", "method": "Plane-wave PAW DFT in our DFT code. rev-vdW-DF2 made the structures and vibrations, from starts that learned potentials proposed, and r²SCAN+rVV10, optB88-vdW and RPBE are single points on those structures. optB88-vdW is close kin to rev-vdW-DF2, so their agreement shows little, and RPBE has no dispersion, so it binds large fragments too weakly. A star marks what is adsorbed. Each fragment is alone in its cell on a clean face, where a film that grows is crowded and rough. Energies are electronic, with no zero-point energy unless they say so. The slab is Ir72, with its lowest 36 atoms held, in a cell of 1.09 nm² by 22.5 Å, with a dipole correction. Its k-mesh is 2×2 shifted for structures and 3×3 shifted for energies, which are extrapolated from a Gaussian smearing of 0.2 eV. Each energy had a search for lower electronic states. rev-vdW-DF2's also tested for a magnet, and the other methods have spin only where it found one. Wavenumbers are with the slab held still, so by the reduced mass the stretch of a bond to one of its atoms is too low, by up to about half where that atom is much the lighter. Reactants and products are each at their lowest found, and apart, from runs that aren't among those timed here. Atoms count as bonded within 1.22 times the sum of their covalent radii plus 0.1 Å, and hollows of different stacking aren't told apart.", "search": "The learned potential PET-MAD began 18 scans and 40 guesses with the bonds half made, and refined the lowest, which it also tried at 24 other places. Another learned potential climbed from 32 copies of the lowest tops. DFT tried 3 of the lowest paths, and a lower one may exist. Moves between sites and conformers are taken to be faster than the step. One calculator jumped between all these structures, which is the likely cause of any warning on its trajectory's energy.", "known_errors": ["Against 15 barriers of small molecules on Ru, Rh, Ir and NiAl, derived from measurements (three are those of functionals that match molecular beams, one of them RPBE), the mean absolute error was 0.41 eV (46% of the mean size) in rev-vdW-DF2, 0.50 (55%) in r²SCAN+rVV10, 0.35 (39%) in optB88-vdW and 0.16 (18%) in RPBE. On average rev-vdW-DF2 put the 7 from the gas 0.56 eV (77%) too low, the 5 splittings on the surface 0.29 eV (31%) too low and the 3 recombinations 0.28 eV (22%) too high. In rev-vdW-DF2, 29 differences between them of over 0.2 eV (0.87 on average) were 58% off, and 86% had the right sign. So rev-vdW-DF2 missed our pass mark (0.2 eV and 25%, with differences under 50% off and 85% right in sign). RPBE met it. Trends between faces are barely tested. No measured case had a halogen, a precursor or a large ligand, or was on Mo or a silicide.", "No measured case had B, Si, P, a bare cluster or a C–C scission, and the error in an energy of formation grows with each atom.", "A random 162 steps were searched again on PET-MAD alone, about three times as hard and from another seed. In rev-vdW-DF2 its top was over 0.1 eV lower (about 14% of a typical barrier) in 24, and that much higher in 11. Only 10 of the lower ones were converged saddles that lead to the products, and those were at most 0.5 eV lower.", "As a test of the program alone, VASP made r²SCAN+rVV10 single points on the same structures for 1099 steps of smaller fragments without spin. Its barriers differed from our DFT code's by a mean 0.004 eV (0.6% of their mean size), and by at most 0.03."], "outcome": "The top is a saddle that was converged on DFT's forces, with a negative curvature along its mode. DFT relaxations from its two sides gave the structures before and after it. Those could stop at 0.05 eV/Å, so either may be a shelf and no true minimum.", "top_above_the_reactants_eV": {"rev-vdW-DF2": 1.14, "r²SCAN+rVV10": 1.11, "optB88-vdW": 1.34, "RPBE": 1.45, "range": "0.34 eV, 27% of their mean size (0.23 eV without RPBE)"}, "reaction_energy_eV": {"rev-vdW-DF2": -0.67, "r²SCAN+rVV10": -0.92, "optB88-vdW": -0.35, "RPBE": -0.37, "range": "0.57 eV, 99% of their mean size (0.57 eV without RPBE)", "signs": "agree"}, "rates": {"about": "By transition-state theory, at kT/h over the highest in free energy of the top and the two sides, with no tunnelling, diffusion or count of equivalent paths. Where two fragments meet, a constant is per site, and is to be multiplied by both coverages. The adsorbate's atoms vibrate harmonically on a rigid slab, with imaginary modes and those under 50 cm⁻¹ raised to that, which understates the entropy of what is loosely bound.", "°C": [200, 300, 400], "forward": {"rev-vdW-DF2_zero_point_change_to_the_top_eV": -0.07, "rev-vdW-DF2_prefactor_over_the_top_at_300_°C_per_s": "3.4e+12", "log10_rate_constant_per_s": {"rev-vdW-DF2": [1.1, 3.1, 4.5], "r²SCAN+rVV10": [1.4, 3.4, 4.8], "optB88-vdW": [-1.0, 1.4, 3.0], "RPBE": [-2.2, 0.4, 2.2], "range": [3.6, 3.0, 2.6], "range_without_RPBE": [2.4, 2.0, 1.8]}}, "backward": {"rev-vdW-DF2_zero_point_change_to_the_top_eV": -0.02, "rev-vdW-DF2_prefactor_over_the_top_at_300_°C_per_s": "1.5e+13", "log10_rate_constant_per_s": {"rev-vdW-DF2": [-5.9, -2.5, -0.2], "r²SCAN+rVV10": [-8.2, -4.4, -1.8], "optB88-vdW": [-4.6, -1.4, 0.8], "RPBE": [-6.0, -2.6, -0.2], "range": [3.6, 3.0, 2.6], "range_without_RPBE": [3.6, 3.0, 2.6]}}}, "in_rev-vdW-DF2": {"apart": {"CCCCC*": "C to 3 Ir; C to 1 Ir; C to 2 Ir", "C2*": "C to 2 Ir; C to 3 Ir", "CCC*": "C to 3 Ir; C to 2 Ir (×2)"}, "along_the_path": {"before": {"eV_against_the_top_on_the_structures_mesh": -0.78, "parting_C2–C3_Å": 1.46, "bonded": "C to 4 Ir; C to 2 Ir (×2); C to 1 Ir"}, "top": {"eV_against_the_top_on_the_structures_mesh": 0.0, "parting_C2–C3_Å": 2.05, "bonded": "C to 4 Ir; C to 2 Ir (×2); C to 1 Ir"}, "after": {"eV_against_the_top_on_the_structures_mesh": -0.91, "parting_C2–C3_Å": 3.17, "bonded": "C to 2 Ir (×2); C to 3 Ir; C to 1 Ir"}}, "at_the_top": {"bonds_to_the_slab_Å": {"C1–Ir(s)": [2.03, 2.07, 2.44, 2.48], "C2–Ir(s)": [2.0, 2.14], "C3–Ir(s)": [1.94], "C5–Ir(s)": [1.95, 2.04]}, "own_bonds_Å": {"C1–C2": 1.41, "C3–C4": 1.31, "C4–C5": 1.34}, "bader_charge_e": -1.11, "bader_charges_e": {"C1": -0.33, "C2": -0.26, "C3": -0.17, "C4": -0.08, "C5": -0.27}, "work_function_eV": {"clean": 5.53, "with_it": 5.63}, "d_band_centre_of_the_bonded_atoms_when_clean_eV": -2.1, "largest_move_of_a_slab_atom_Å": 0.19, "wavenumbers_cm-1": "516i 207 258 274 333 369 392 402 418 483 531 603 1147 1272 1551", "structure_Å": "C1 0.00 0.00 0.47; C2 1.16 0.79 0.38; C3 2.94 -0.08 0.91; C4 2.57 -1.16 1.56; C5 1.84 -2.21 1.17; Ir(s) -0.57 1.47 -1.39; Ir(s) 1.57 -0.27 -1.43; Ir(s) 0.10 -2.03 0.12; Ir(s) -1.96 -0.30 0.04; Ir(s) 1.89 2.36 -0.61; Ir(s) 4.05 0.58 -0.54; Ir(s) 2.22 -3.78 0.08"}}, "run_times": ["a search for a fragment's poses with the learned potential PET-MAD (77 atoms): 681 s on 16 vCPUs (Intel Xeon).", "a search for a step's saddles with the learned potential PET-MAD (77 atoms): 2,071 s on 16 vCPUs (Intel Xeon).", "rev-vdW-DF2 search for a saddle and its ends in our DFT code, with the learned potential PET-MAD choosing the steps (77 atoms): 1,818 s on 16 vCPUs (Intel Xeon).", "rev-vdW-DF2 relaxation of a slab in our DFT code (72 atoms): 37 s on 16 vCPUs (AMD EPYC).", "rev-vdW-DF2 single point on a slab in our DFT code, with a search for lower electronic states, 3 runs (72 to 77 atoms): 26 to 986 s each on 16 vCPUs (AMD EPYC, Intel Xeon).", "r²SCAN+rVV10 single point on a slab in our DFT code, with a search for lower electronic states, 2 runs (72 to 77 atoms): 165 to 445 s each on 16 vCPUs (AMD EPYC, Intel Xeon).", "optB88-vdW single point on a slab in our DFT code, with a search for lower electronic states, 2 runs (72 to 77 atoms): 40 to 57 s each on 16 vCPUs (AMD EPYC).", "RPBE single point on a slab in our DFT code, with a search for lower electronic states, 2 runs (72 to 77 atoms): 47 to 48 s each on 16 vCPUs (AMD EPYC).", "searches for saddles and their ends with a learned potential, and not DFT (77 atoms): 7 s on one shared H100.", "rev-vdW-DF2 force constants of an adsorbate by finite differences in our DFT code (77 atoms): 454 s on 16 vCPUs (AMD EPYC)."]}